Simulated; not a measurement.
{"formula": "LiH", "space_group": "Fm-3m", "property": "an insulator's quasiparticle gap, as photoemission measures it", "method": {"name": "a repeat of G₀W₀, starting from the crystal as relaxed in r²SCAN", "program": "VASP 6.6.1", "settings": {"start": "r²SCAN"}, "as_run": ["G₀W₀ was repeated only on a coarser k-mesh and with the smaller bases, with no estimate of the repeat's own error. The corrections for finer meshes and for the largest basis are our DFT code's in both results, and are unchecked."], "by_quantity": ["band gap, least direct gap: G₀W₀ from r²SCAN"], "the_first_calculation_in_general": "One step of many-body perturbation theory corrects a starting functional's band edges for screened exchange and correlation. Excitons, phonons and spin–orbit coupling, which usually lower absorption edges, are left out. Started from r²SCAN it averaged 0.1 eV above 24 simple solids' measured gaps, and started from HSE06 0.3, scattering by 0.2. From r²SCAN, shallow filled d levels left gaps too narrow, by 1.4 eV in CuCl and 0.5 in ZnO, probably partly because our basis is incomplete. Our DFT code calculates the quasiparticle levels. Our own scripts extrapolate them in plane waves and k-points, interpolate the corrections onto the crystal's denser bands, and for heavy atoms may estimate spin–orbit coupling from its effect in r²SCAN."}, "notes": ["VASP repeated G₀W₀ from r²SCAN on the ground state's structure, with its own PAW files, on 1024 k-points. VASP also repeated the runs that extrapolate the basis, up to a cutoff of 400 eV in the screening, on a coarse mesh. The corrections for finer meshes and higher cutoffs are our DFT code's."], "caution": "Some of these results are doubtful; see the notes after them.", "structure": {"cell": {"a": 4.006}, "sites": [["Li", "4a", 0, 0, 0], ["H", "4b", 0.5, 0.5, 0.5]], "relaxed_in": "r²SCAN", "starting_structure": "a measured one, of the deuterated compound, from the Crystallography Open Database"}, "values": {"band_gap_by_G₀W₀_from_r²SCAN_in_eV": 5.46, "least_direct_gap_by_G₀W₀_from_r²SCAN_in_eV": 5.46, "excess_of_the_least_direct_gap_over_the_band_gap_by_G₀W₀_from_r²SCAN_in_eV": 0}, "notes_on_the_results": {"notes": ["Band gap by G₀W₀: 5.46 eV with VASP's runs in place of those of our DFT code, against 5.46 from our DFT code alone.", "G₀W₀ was repeated only on a coarser k-mesh and with the smaller bases, with no estimate of the repeat's own error. The corrections for finer meshes and for the largest basis are our DFT code's in both results, and are unchecked."]}, "run_times": {"this_calculation": ["VASP, G₀W₀@r²SCAN quasiparticle energies with their ground state, 4 runs (2 atoms): from 13 s (3×3×3 k-mesh, 32 bands, 100 eV screening cutoff) to 2.0 min (1,024 k-points, 32 bands, 100 eV screening cutoff) on 16 vCPUs (AMD EPYC), summing to 2.8 min."]}}